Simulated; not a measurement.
{"formula": "Ag3TiTe4", "space_group": "P-43m", "property": "relaxed structure and formation energy", "method": {"name": "r²SCAN+rVV10", "program": "dft", "known_error": "On compounds with a large volume per atom in our tests, it missed measured formation enthalpies by 0.06 eV per atom and volumes by 1.7% on average. Its competing phases and elements may have used one too. Put on one zero, their energies agreed within 0.13 meV per atom in nine of ten, but about one magnetic run in fifty ended in another state."}, "notes": ["A learned potential took the relaxation's first steps, and DFT finished it. No distortion of lower symmetry was looked for, except any that an order of spins or orbitals brings, so the crystal may be unstable against one.", "The values with spin–orbit coupling rest on a further run, with no atom moved. All the others leave it out.", "The hull is built from a list of measured and predicted phases of these elements, in the same method. Most of those were relaxed by a learned potential and then loosely by DFT, which in a few left the potential's cell as it was.", "In our tests the cohesive energies of 22 transition metals missed by 0.4 eV per atom on average, and a compound carries its elements' errors in proportion.", "The states at the Fermi level are averaged over about 0.1 eV.", "The formation energy is relative to fcc Ag, ω-Ti (lower in r²SCAN+rVV10 than its usual form) and trigonal Te.", "Our list of phases has no other structure of this formula, so none was compared."], "caution": "Some of these results are doubtful; see the notes after them.", "structure": {"cell": {"a": 6.348}, "sites": [["Ag", "3c", 0, 0.5, 0.5], ["Ti", "1b", 0.5, 0.5, 0.5], ["Te", "4e", 0.2557, 0.2557, 0.2557]], "relaxed_in": "r²SCAN+rVV10", "before_relaxation": {"source": "a calculated one, made by putting other elements into a structure from the Materials Project or the Crystallography Open Database and relaxing it with the learned potential PET-OMat", "space_group": "P-43m", "cell": {"a": 6.512}, "sites": [["Ag", "3c", 0, 0.5, 0.5], ["Ti", "1b", 0.5, 0.5, 0.5], ["Te", "4e", 0.2623, 0.2623, 0.2623]]}}, "values": {"formation_energy_eV_per_atom": -0.276, "energy_above_hull_meV_per_atom": 82, "cohesive_energy_eV_per_atom": 3.33, "band_gap_eV": 0.0, "states_at_fermi_level_per_eV_per_atom": 1.02, "unenhanced_sommerfeld_coefficient_mJ_per_K2_per_mol_of_atoms": 2.41, "density_g_per_cm3": 5.72, "volume_Å3_per_atom": 31.98, "magnetic_order": "none", "formation_energy_with_spin_orbit_eV_per_atom": -0.274, "band_gap_with_spin_orbit_eV": 0.0, "states_at_fermi_level_with_spin_orbit_per_eV_per_atom": 0.86, "dimensions_of_bonding": 3, "is_polar": false, "nearest_neighbours_Å": {"Ti–Te": 2.69, "Ag–Te": 2.73}, "neighbours": {"Ag": "4 Te at 2.73 Å and 2 Ti at 3.17 Å [AgTe₄ tetrahedron]", "Ti": "4 Te at 2.69 Å and 6 Ag at 3.17 Å [TiTe₄ tetrahedron]", "Te": "1 Ti at 2.69 Å and 3 Ag at 2.73 Å"}, "lowest_mixture_of_other_formulas": [{"formula": "Ag2Te", "space_group": "P2_1/c", "share_of_atoms": 0.562, "formation_energy_eV_per_atom": -0.081, "structure_is_from": "the Materials Project"}, {"formula": "TiTe2", "space_group": "P-3m1", "share_of_atoms": 0.375, "formation_energy_eV_per_atom": -0.83, "structure_is_from": "the Materials Project"}, {"formula": "Te", "share_of_atoms": 0.062}], "energy_above_that_mixture_meV_per_atom": 82}, "notes_on_the_results": {"notes": ["Through its 4 Te, Ag shares edges with 2 Ti, and corners with 8 Ag (Ag–Te–Ag 111°). Through its 4 Te, Ti shares edges with 6 Ag.", "The relaxed crystal is itself among the listed phases, one from Alexandria.", "No lower state came from starting with parallel spins.", "Spin–orbit coupling's change in the states at the Fermi level is so large that it may come from a sharp peak in the density of states, and is then unreliable."]}, "run_times": {"relaxation_and_ground_state": ["The learned potential PET-MAD, first guess at the structure, which DFT may not use (8 atoms): 12 s on 4 vCPUs (Intel Xeon).", "r²SCAN+rVV10 single point, 5 runs (8 atoms): from 8 s (128 k-points, light settings) to 16 s (128 k-points, spin-polarised, light settings) on 4 vCPUs, summing to 67 s.", "r²SCAN+rVV10 relaxation (8 atoms, 128 k-points, 5 steps): 20 s on 4 vCPUs (Intel Xeon 6975P-C).", "r²SCAN+rVV10 single point with band energies (8 atoms, 256 k-points, bands at 44 k-points): 17 s on 4 vCPUs (Intel Xeon 6975P-C).", "r²SCAN+rVV10 single point with density of states (8 atoms, 5×5×5 k-mesh, 10×10×10 k-mesh for the density of states): 15 s on 4 vCPUs (Intel Xeon 6975P-C).", "r²SCAN+rVV10+SOC single point with density of states (8 atoms, 5×5×5 k-mesh, 10×10×10 k-mesh for the density of states): 15 s on 16 vCPUs (AMD EPYC).", "Together these used 13 vCPU-minutes."]}}